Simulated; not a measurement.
{"formula": "Pt(PO4)(OH)", "space_group": "P-1", "property": "refractive index and optical absorption", "method": {"name": "r²SCAN by independent particles, moved to HSE06's gap, without excitons, local fields, phonons or spin–orbit coupling", "program": "dft", "known_error": "In our tests on 54 crystals with direct gaps over 1.2 eV, it missed the refractive index measured below the gap by 3% on average, while Abbe numbers were about a quarter too high, and absorption near the edge was often only half the measured."}, "notes": ["If p, d or f levels of Pt form a band edge, spin–orbit coupling mixes them, which can brighten a weak or forbidden transition, though not one that parity forbids, and can shrink the spread between polarisations.", "If this gap lies between the filled and the empty d levels of Pt, excitations within that shell can absorb light far below it.", "The onsets share the error of HSE06's gap. We have no test on such crystals, and in our tests on nine compounds of Pd, Pt or Ir without moments, none an oxide, fluoride or chloride, HSE06 missed the measured gap by 0.3 eV on average, either way.", "Coordinates of k are in the reciprocal axes of the conventional cell.", "The remaining notes are on the crystal's structure and ground state.", "In our tests on compounds of Rh, Ir, Pd, Pt or Au with oxygen or a halogen, the gap in r²SCAN was typically 30 to 50% narrower than HSE06's, which may itself be too wide."], "structure": {"cell": {"a": 5.146, "b": 5.221, "c": 7.169, "alpha": 107.22, "beta": 108.12, "gamma": 98.71}, "sites": [["Pt", "1a", 0, 0, 0], ["Pt", "1b", 0, 0, 0.5], ["H", "2i", 0.334, 0.9571, 0.3127], ["P", "2i", 0.3276, 0.6646, 0.7554], ["O", "2i", 0.0924, 0.6656, 0.8434], ["O", "2i", 0.1238, 0.8933, 0.2541], ["O", "2i", 0.2755, 0.3703, 0.5992], ["O", "2i", 0.3339, 0.878, 0.6416], ["O", "2i", 0.3779, 0.2504, 0.069]], "relaxed_in": "r²SCAN", "starting_structure": "a guess, made by putting other elements into another crystal's structure, and relaxing or resizing it with learned potentials"}, "values": {"refractive_index_at_long_wavelengths": 2.09, "electronic_permittivity": 4.37, "refractive_index_at_589_nm": 2.17, "refractive_index_at_589_nm_by_polarisation": {"at 7° from b": 2.11, "at 16° from a": 2.18, "at 15° from c": 2.22}, "birefringence_at_long_wavelengths": 0.084, "birefringence_at_589_nm": 0.109, "abbe_number": 16, "onset_of_direct_absorption_at_1_per_μm_eV": 3.49, "onset_above_band_gap_eV": 0.2, "onset_of_direct_absorption_at_10_per_μm_eV": 3.77, "direct_absorption_at_589_nm_per_μm": 0, "efficiency_of_an_ideal_solar_cell_0.5_μm_thick_by_direct_absorption_percent": 1.4}, "ground_state": {"method": "r²SCAN", "program": "dft", "energy_above_hull_meV_per_atom": 0, "magnetic_order": "none"}, "notes_on_the_results": {"notes": ["Every transition is moved up by 1.30 eV, which makes the least direct gap 3.28 eV, as in HSE06. That is also its band gap.", "The transition across r²SCAN's least direct gap, at the zone-boundary point k = (0.5, 0, 0), is forbidden or nearly so: its Kane energy 2|p|²/m is under 0.01 eV. No transition at that point up to 3.0 eV higher has a mean Kane energy of 1 eV.", "Some polarisation reaches 1 per μm at 3.42 eV, and at 3.63 eV all of them do, a spread of 0.21 eV. The first polarisation lies at 38° from b and the last at 26° from a, 87° apart.", "Up to 10 eV, the mean ε₂, smoothed by 0.1 eV, has peaks of 4.5 at 5.1 eV and 4.5 at 6.0 eV."]}, "run_times": {"this_property": ["HSE06 single point with band energies (16 atoms, 75 k-points, bands at 9 k-points): 46 s on 16 vCPUs (Intel Xeon).", "r²SCAN single point with independent-particle optics (16 atoms, 112 k-points, 105 bands, k·p interpolation between the k-points): 70 s on 4 vCPUs (Intel Xeon).", "r²SCAN single point with independent-particle optics (16 atoms, 112 k-points, 1 k-point for the optics, 32 empty bands): 26 s on 4 vCPUs (Intel Xeon).", "Together these used 19 vCPU-minutes."]}}